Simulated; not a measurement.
{"formula": "Hf2V3Mn", "space_group": "R-3m", "property": "magnetic ordering temperature, exchange couplings and magnons", "method": {"name": "r²SCAN linear response, with a classical Monte Carlo", "program": "The DFT code and UppASD 6.0.2"}, "notes": ["The spins are turned slightly, with all the electrons free to relax, and the energy is mapped on E = −Σ J e·e over pairs of unit vectors, so a positive J favours parallel spins.", "The Curie–Weiss temperature is much rougher than an ordering temperature, and can have the wrong sign where couplings compete.", "A coupling's neighbours are the number of such pairs that an atom of its first site has, on average.", "The values leave out spin–orbit coupling.", "The remaining notes are on the crystal's structure and ground state.", "r²SCAN can give a metal moments that are too large, or that the real one lacks, and can choose the wrong order."], "caution": "Some of these results are doubtful; see the notes after them.", "values": {"curie_temperature_K": 581, "mean_field_temperature_K": 1050, "curie_weiss_temperature_K": -1720, "model_keeps_the_order": true, "magnon_bandwidth_meV": 604, "spin_wave_stiffness_meV_Å2": 2070, "exchange_stiffness_pJ_per_m": 14, "mean_spins_with_what_they_induce_μB": {"V": 1.02, "Mn": 1.43}, "chief_couplings": [{"pair": "V–Mn", "distance_Å": 2.56, "neighbours": 2, "spins": "opposed", "J_meV": -91.7}, {"pair": "V–Mn", "distance_Å": 4.49, "neighbours": 4, "spins": "opposed", "J_meV": -6.2}, {"pair": "V–V", "distance_Å": 2.61, "neighbours": 4, "spins": "parallel", "J_meV": -26.1}, {"pair": "V–V", "distance_Å": 4.51, "neighbours": 4, "spins": "parallel", "J_meV": 2.9}, {"pair": "V–V", "distance_Å": 5.12, "neighbours": 4, "spins": "parallel", "J_meV": 4.6}, {"pair": "V–V", "distance_Å": 5.12, "neighbours": 2, "spins": "parallel", "J_meV": 1.0}, {"pair": "Mn–Mn", "distance_Å": 5.12, "neighbours": 6, "spins": "parallel", "J_meV": -21.9}]}, "structure": {"cell": {"a": 5.21, "c": 12.416}, "sites": [["Hf", "6c", 0, 0, 0.3748], ["V", "9d", 0.5, 0, 0.5], ["Mn", "3a", 0, 0, 0]], "relaxed_in": "r²SCAN", "starting_structure": "a calculated one from the Alexandria database"}, "ground_state": {"method": "r²SCAN", "program": "dft", "energy_above_hull_meV_per_atom": null, "magnetic_order": "ferrimagnetic"}, "notes_on_the_results": {"notes": ["In this calculation it is a metal. The moment on Hf (0.25 μB) counts as induced, and not as a spin. Induced moments are by Hirshfeld's partitioning.", "All of one atom's couplings add up to: V +143, Mn +511 meV. In such a sum each counts as positive where it favours this order. The model fades them out between 12 and 24 Å, and each sum is of the faded ones, though the chief couplings are given whole. In the model, parallel spins lie 315 meV per spin above this order, with the structure held.", "In the model this order is stable against every small turn, so no spiral, canting or other order lies lower.", "Pairs with the small moments of V carry 92% of the couplings. Such moments change their size as they turn, which the model leaves out, so the temperatures are rough. Couplings that oppose this order cancel 38% of those that favour it. The Monte Carlo's figure is sensitive to errors in that share. In a ferrimagnet the Curie–Weiss temperature describes only the susceptibility far above the transition, and says little about the transition itself.", "The magnons are from linear spin-wave theory without anisotropy. Their stiffness is the geometric mean of three principal values that run from 1800 to 2800 meV Å². The higher magnons would be broadened by the electrons' spin flips.", "The response is on a k-mesh of 1,024 points, with a smearing of 0.1 eV.", "A metal's distant couplings converge slowly. In our test on 142 metals of up to 16 atoms, by the force theorem, a k-mesh 1.5 times as fine, with the couplings faded out by 36 Å, changed the mean-field temperature by a median 1%. It changed those stiffnesses and magnon speeds that we would give as values by a median 3%, and one in ten by over 14%, and it reversed the order's stability against small turns in 9 of the metals.", "The remaining notes are on the crystal's structure and ground state.", "The energy above the hull isn't given, since it didn't pass our checks."]}, "run_times": {"this_property": ["r²SCAN single point (6 atoms, 175 k-points, spin-polarised, light settings): 8 s on 4 vCPUs (AMD EPYC).", "r²SCAN single point with exchange couplings (6 atoms, 1,024 k-points, spin-polarised): 10 min on 8 vCPUs (Intel Xeon).", "UppASD, classical Heisenberg Monte Carlo temperature scan with the model's ground state and spin waves (4 spins and 4,810 couplings per cell, supercells of some thousands of spins): 11 min on 4 vCPUs (AMD EPYC).", "Together these used 2.1 vCPU-hours."]}}